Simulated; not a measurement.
{"material": "amorphous Ga₀.₈Si₀.₂O₁.₁₆N₀.₂₉ on monolayer MoTe₂", "family": "amorphous insulators on monolayer channels", "design": {"channel": "MoTe2", "host": "Ga", "guest": "Si", "share": 0.2, "nitrogen": 0.2}, "what": "band alignment of amorphous Ga₀.₈Si₀.₂O₁.₁₆N₀.₂₉ and monolayer MoTe₂, as the mean of 16 stacks", "method": "A stack is periodic, with one perfect trigonal prismatic sheet of 12 formula units between the two faces of a film of the insulator. The film was melted and quenched alone by the learned potential PET-MAD, with every mass set to 25 u, and four hydrogens on each face, which extra anions balance (two H₂O in an oxide). Restraints kept it within 21 Å, the anions apart, and each hydrogen on an anion near its face. That potential, with D3's dispersion, laid the sheet on the film and set the stack's height. Then r²SCAN+rVV10 relaxed its atoms for up to about eight steps at Γ, and r²SCAN at one other k-point lined up the sheet and the film's middle by the potentials at their atoms. The insulator's edges are medians over 6 cells of the glass alone, which PET-MAD quenched and r²SCAN relaxed. They are from PBE0 with 1/ε∞ of exact exchange, in one snapshot of PET-MAD's zero-point and 300 K vibrations. The sheet is cut from the 2H crystal, as r²SCAN+rVV10 relaxes that. Its edges are the free sheet's in HSE06, each moved as spin–orbit coupling moves r²SCAN's. The code is our DFT code, but for the crystal, the spin–orbit shifts and the glass's ε∞, which are VASP's. The optical permittivity is from r²SCAN in VASP.", "check_against_measurements": {"summary": "This method failed its check, against 20 barriers for holes by photoemission on MoS₂ and WS₂ of one or more layers. A change of insulator was 1.31 eV off (root mean square), where 0.5 was allowed and predicting no change gives 1.28. The values were 1.0 eV off, and the worst, one each of TiO₂ and ZnO, 2.5 eV. Three changes of channel on silica were 0.95 eV off, against 0.57. Six conduction edges by internal photoemission were from 0.4 eV too low to 1.4 eV too high. These figures are from before hydrogen was tethered to the anions in the melt. The channel's gap, which the barrier for electrons subtracts, is unchecked, as are the density, the permittivity and the bonds.", "properties": {}}, "caveats": ["The barriers rest on the dipoles of the film's faces, which the potential and the assumed amount of hydrogen set, and the standard errors leave that out. The potential feels no long-range field, and nothing keeps a film unpolarised. So a stack's barriers are for the film's middle, between faces whose own can differ by 2 eV. An insulator that is grown on a sheet may meet it quite differently, and its screening of the sheet's gap isn't included.", "A stack has a gap if r²SCAN gives it over 0.3 eV at its one k-point. The others are averaged in, and the mean is unsound if they are the majority.", "By our own rule, a cell is partly crystallised if its cations' strongest Bragg peak is over half a perfect crystal's. Glassy ones have 0.15 to 0.4 of it, and some lie between.", "The hybrid's gaps of these glasses can miss those of real films by about 2 eV either way. Silica's is 9.9 eV against a measured 8.9 (Afanas'ev and Stesmans, 2000).", "The quick quench leaves defects in some films, such as molecules of water, or silicon with under four anions."], "percent_of_stacks_with_a_gap": 93.75, "channel_gap_ev": 1.373, "values": {"electron_barrier_ev": -0.237, "hole_barrier_ev": 3.215, "insulator_gap_ev": 4.351, "density_g_cm3": 4.208, "optical_permittivity": 3.296}, "standard_errors_of_sampling": {"electron_barrier_ev": 0.09, "hole_barrier_ev": 0.099, "insulator_gap_ev": 0.107, "density_g_cm3": 0.06, "optical_permittivity": 0.042}, "standard_deviation_between_stacks_ev": 0.301, "with_the_glass_edges_from": {"r2scan": {"electron_barrier_ev": -0.96, "hole_barrier_ev": 1.964}, "hse06": {"electron_barrier_ev": -0.617, "hole_barrier_ev": 2.644}, "dielectric_dependent_pbe0_at_rest": {"electron_barrier_ev": -0.119, "hole_barrier_ev": 3.357}}, "partly_crystallised_but_counted_with_the_rest": {"stacks": "0 of 16", "cells_of_the_glass": "0 of 6"}, "estimate_for_four_sheets": {"how": "No such stack was calculated. Four free sheets' edges are placed by the potentials at their outermost sheet's atoms, in the monolayer's line-up. They are from a 6×6 k-mesh, which can widen the gap by about 0.1 eV.", "electron_barrier_ev": -0.217, "hole_barrier_ev": 3.208, "channel_gap_ev": 1.36}, "definitions": "The barrier for holes is the channel's valence edge less the insulator's, and that for electrons is the insulator's conduction edge less the channel's. By our own rule, the glass's valence edge passes over one filled level for every 20 anions, which in oxides usually puts it 0.2 to 0.7 eV under the highest, and with nitrogen can put it further. Its conduction edge passes over up to as many empty levels that are spread over fewer than ten atoms.", "run_times": ["r²SCAN and HSE06 on the channel in our DFT code, 2 runs (3 to 12 atoms): 17 to 235 s each on 16 vCPUs (AMD EPYC, Intel Xeon).", "melt, quench and vibrations of the glass with PET-MAD, 6 runs (125 atoms): 1,916 to 2,799 s each on 4 vCPUs (AMD EPYC).", "r²SCAN relaxation of the glass in our DFT code, 6 runs (125 atoms): 270 to 774 s each on 16 vCPUs (AMD EPYC, Intel Xeon).", "levels of the glass in our DFT code, once with HSE06 and twice with dielectric-dependent PBE0, 6 runs (125 atoms): 382 to 780 s each on 16 vCPUs (AMD EPYC).", "melt and quench of the film with PET-MAD, 16 runs (183 atoms): 1,636 to 3,829 s each on 4 vCPUs (AMD EPYC, Intel Xeon).", "relaxation of the sheet on the film with PET-MAD and D3, 16 runs (219 atoms): 461 to 968 s each on 4 vCPUs (AMD EPYC, Intel Xeon).", "r²SCAN+rVV10 relaxation of the stack in our DFT code, 16 runs (219 atoms): 124 to 299 s each on 16 vCPUs (AMD EPYC, Intel Xeon)."]}